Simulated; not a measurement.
{"formula": "Au2BiSb2", "space_group": "R-3m", "property": "relaxed structure and formation energy", "method": {"name": "r²SCAN+rVV10", "program": "dft"}, "notes": ["A learned potential took the relaxation's first steps, and DFT finished it. No distortion of lower symmetry was looked for, except any that an order of spins or orbitals brings, so the crystal may be unstable against one.", "The values with spin–orbit coupling rest on a further run, with no atom moved. All the others leave it out.", "The hull is built from a list of measured and predicted phases of these elements, in the same method. Most of those were relaxed by a learned potential and then loosely by DFT, which in a few left the potential's cell as it was.", "In our tests the cohesive energies of 22 transition metals missed by 0.4 eV per atom on average, and a compound carries its elements' errors in proportion.", "Without spin–orbit coupling, which lowers free atoms of Tl, Pb, Bi and Po, the cohesive energy is too high.", "The states at the Fermi level are averaged over about 0.1 eV.", "The formation energy is relative to fcc Au, rhombohedral Bi and rhombohedral Sb.", "Our list of phases has no other structure of this formula, so none was compared."], "structure": {"cell": {"a": 4.409, "c": 24.145}, "sites": [["Au", "6c", 0, 0, 0.2624], ["Bi", "3a", 0, 0, 0], ["Sb", "6c", 0, 0, 0.441]], "relaxed_in": "r²SCAN+rVV10", "before_relaxation": {"source": "a calculated one from the Alexandria database", "space_group": "R-3m", "cell": {"a": 4.52, "c": 24.053}, "sites": [["Au", "6c", 0, 0, 0.2617], ["Bi", "3a", 0, 0, 0], ["Sb", "6c", 0, 0, 0.4388]]}}, "values": {"formation_energy_eV_per_atom": 0.023, "energy_above_hull_meV_per_atom": 60, "cohesive_energy_eV_per_atom": 3.13, "band_gap_eV": 0.0, "states_at_fermi_level_per_eV_per_atom": 0.45, "unenhanced_sommerfeld_coefficient_mJ_per_K2_per_mol_of_atoms": 1.07, "density_g_per_cm3": 10.37, "volume_Å3_per_atom": 27.1, "magnetic_order": "none", "formation_energy_with_spin_orbit_eV_per_atom": 0.032, "band_gap_with_spin_orbit_eV": 0.0, "states_at_fermi_level_with_spin_orbit_per_eV_per_atom": 0.45, "dimensions_of_bonding": 3, "is_polar": false, "nearest_neighbours_Å": {"Au–Sb": 2.7, "Au–Bi": 3.07}, "neighbours": {"Au": "3 Sb at 2.70 Å and 3 Bi at 3.07 Å", "Bi": "6 Au at 3.07 Å [octahedron]", "Sb": "3 Au at 2.70 Å and 1 Sb at 2.85 Å"}, "shortest_distances_of_other_pairs_Å": {"Bi–Sb": 3.64}, "lowest_mixture_of_other_formulas": [{"formula": "AuBiSb", "space_group": "P2_13", "share_of_atoms": 0.6, "formation_energy_eV_per_atom": -0.033, "structure_is_from": "Alexandria"}, {"formula": "AuSb2", "space_group": "Pa-3", "share_of_atoms": 0.3, "formation_energy_eV_per_atom": -0.055, "structure_is_from": "the Materials Project"}, {"formula": "Au", "share_of_atoms": 0.1}], "energy_above_that_mixture_meV_per_atom": 60}, "notes_on_the_results": {"notes": ["The relaxed crystal is itself among the listed phases, one from Alexandria.", "No lower state came from starting with parallel or opposed spins."], "on_the_method": {"known_error": "On compounds with a large volume per atom in our tests, it missed measured formation enthalpies by 0.06 eV per atom and volumes by 1.7% on average. Its competing phases and elements may have used any of our builds. Put on one zero, their energies agreed within 0.13 meV per atom in nine of ten, but about one magnetic run in fifty ended in another state."}}, "run_times": {"relaxation_and_ground_state": ["The learned potential PET-MAD, first guess at the structure, which DFT may not use (5 atoms): 24 s on 4 vCPUs (Intel Xeon).", "r²SCAN+rVV10 single point, 7 runs: from 7 s (5 atoms, 256 k-points, light settings) to 17 s (10 atoms, 128 k-points, spin-polarised, light settings) on 4 vCPUs (AMD EPYC), summing to 80 s.", "r²SCAN+rVV10 single point, 2 runs (10 atoms, 128 k-points, spin-polarised, light settings): 11 to 13 s each on 16 vCPUs (AMD EPYC).", "r²SCAN+rVV10 relaxation (5 atoms, 338 k-points, 5 steps): 13 s on 4 vCPUs (AMD EPYC).", "r²SCAN+rVV10 relaxation (5 atoms, 864 k-points, 5 steps): 15 s on 16 vCPUs (AMD EPYC).", "r²SCAN+rVV10 single point with band energies (5 atoms, 392 k-points, bands at 180 k-points): 8 s on 16 vCPUs (AMD EPYC).", "r²SCAN+rVV10 single point with density of states (5 atoms, 196 k-points, 1,568-point k-mesh for the density of states): 14 s on 4 vCPUs (AMD EPYC).", "r²SCAN+rVV10+SOC single point with density of states (5 atoms, 196 k-points, 1,568-point k-mesh for the density of states): 16 s on 16 vCPUs (AMD EPYC).", "Together these used 26 vCPU-minutes."]}}